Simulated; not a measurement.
{"material": "amorphous Tm₂O₃ on GaN", "family": "amorphous insulators on GaN and silicon carbide", "design": {"channel": "GaN", "host": "Tm", "guest": null, "share": 0.5, "nitrogen": 0}, "what": "one cell of amorphous Tm₂O₃", "formula": "Tm40O60", "method": "Quenched from the melt with the learned potential PET-MAD, which also gave the vibrations, and relaxed with its cell in r²SCAN (our DFT code). The gap with vibrations is from one snapshot, so its difference from the gap at rest is noisy. A gap is at Γ. It passes over one filled level for every 20 anions, and up to as many empty ones that are spread over fewer than ten atoms. The optical permittivity is from r²SCAN in VASP.", "check_against_measurements": {"summary": "Barriers for holes were compared with 18 photoemission values from three groups, mostly of simple oxides on GaN. A change of insulator within one group's values was 0.63 eV off, against 1.03 eV for predicting no change, but among the metal oxides alone it was hardly better than predicting no change. Barriers for electrons failed the same check (1.6 eV off, no better than no change), and oxynitrides, the interface's own dipole and the other properties are unchecked.", "properties": {"barrier for holes": {"bar": "missed, with an error in a change of 0.63 eV, where 0.5 was allowed and predicting no change gives 1.03", "least_change_taken_as_resolved": "0.65 eV"}}, "failed": {"barrier for electrons": "an error in a change of 1.63 eV, against a bar of 0.50 and 1.60 for predicting no change"}}, "known_limit": "Against 12 measured cases on GaN and SiC, ten of this method's conduction edges were within about 0.8 eV, as often high as low. MgO's was about 3 eV too low, and that of an oxide of Al and Ti 1.5 eV too high. So a change in the barrier for electrons between insulators was no better than predicting none. Where our DFT code holds a lanthanide's 4f shell in the core, it uses pslibrary's PAW files with an added f projector. That projector was set by agreement with VASP, so a repeat in VASP isn't wholly independent.", "caveats": ["The learned potential treated Tm as Lu. DFT has Tm with its 4f shell in the core, so the edges leave out any 4f levels.", "By our own rule, a cell is partly crystallised if its cations' strongest Bragg peak is over half a perfect crystal's. Glassy ones have 0.15 to 0.4 of it, and some lie between.", "The hybrid's gaps of these glasses can miss those of real films by about 2 eV either way. Silica's is 9.9 eV against a measured 8.9 (Afanas'ev and Stesmans, 2000), and MgO's barriers on GaN are 2.3 eV for holes and 0.1 for electrons, against a measured 1.2 and 2.8 (Supardan and colleagues, 2019)."], "quench_ps": 13.8, "partly_crystallised": false, "density_g_cm3": 8.963, "optical_permittivity_zz": 3.731, "gap_ev": {"r2scan": 3.61, "hse06": 4.611, "dielectric_dependent_pbe0": 5.504, "dielectric_dependent_pbe0_with_vibrations": 5.286}, "cations": {"Tm": {"anions_around": 6.075, "median_bond_angstrom": 2.231}}, "largest_force_left_ev_angstrom": 0.028, "structure_from_learned_potential": {"lattice_angstrom": [[11.259, 0.0, 0.0], [0.0, 11.259, 0.0], [0.0, 0.0, 11.259]], "sites_fractional": [["Tm", 0.323, 0.4887, 0.069], ["O", 0.3493, 0.1253, 0.4276], ["O", 0.5244, 0.3337, 0.5259], ["Tm", 0.1059, 0.361, 0.501], ["Tm", 0.1968, 0.0161, 0.4727], ["Tm", 0.403, 0.2731, 0.8746], ["Tm", 0.1101, 0.2055, 0.9556], ["Tm", 0.3783, 0.4967, 0.3416], ["O", 0.5934, 0.3456, 0.8298], ["O", 0.8257, 0.8117, 0.7374], ["O", 0.1235, 0.0584, 0.3181], ["Tm", 0.3944, 0.7702, 0.5175], ["O", 0.1765, 0.6079, 0.1487], ["Tm", 0.98, 0.6915, 0.7736], ["O", 0.9026, 0.0692, 0.5244], ["Tm", 0.6991, 0.6765, 0.8199], ["Tm", 0.3613, 0.2467, 0.5721], ["O", 0.0568, 0.2951, 0.3298], ["Tm", 0.9205, 0.677, 0.3539], ["Tm", 0.8595, 0.1801, 0.1008], ["O", 0.1126, 0.8709, 0.5694], ["O", 0.7493, 0.2885, 0.319], ["Tm", 0.6554, 0.4288, 0.4068], ["O", 0.2564, 0.3936, 0.2203], ["Tm", 0.3494, 0.0078, 0.0566], ["Tm", 0.9009, 0.1962, 0.386], ["O", 0.9612, 0.7841, 0.9539], ["O", 0.6913, 0.7701, 0.1946], ["Tm", 0.8355, 0.7068, 0.0862], ["Tm", 0.4382, 0.0023, 0.7907], ["Tm", 0.9148, 0.4376, 0.917], ["O", 0.7096, 0.8046, 0.955], ["Tm", 0.1497, 0.6446, 0.5387], ["O", 0.8085, 0.8275, 0.439], ["Tm", 0.1388, 0.71, 0.9943], ["Tm", 0.4672, 0.9935, 0.3326], ["O", 0.6893, 0.4552, 0.6107], ["Tm", 0.1687, 0.9354, 0.7444], ["O", 0.7792, 0.5775, 0.43], ["O", 0.4908, 0.1611, 0.7036], ["Tm", 0.0543, 0.9763, 0.1649], ["O", 0.5345, 0.6189, 0.9159], ["O", 0.2818, 0.6574, 0.3996], ["O", 0.5258, 0.3957, 0.2769], ["O", 0.3093, 0.8848, 0.3903], ["Tm", 0.877, 0.504, 0.586], ["Tm", 0.2944, 0.7576, 0.2344], ["O", 0.9627, 0.6896, 0.573], ["O", 0.2002, 0.8635, 0.0978], ["O", 0.269, 0.0718, 0.848], ["O", 0.9834, 0.0645, 0.0045], ["O", 0.8494, 0.5555, 0.7646], ["Tm", 0.6611, 0.7163, 0.5015], ["O", 0.0494, 0.5581, 0.9032], ["O", 0.2893, 0.3952, 0.4756], ["Tm", 0.1946, 0.4671, 0.7983], ["Tm", 0.3853, 0.7136, 0.8086], ["O", 0.1978, 0.1201, 0.1006], ["O", 0.1556, 0.1853, 0.5851], ["O", 0.0858, 0.4988, 0.644], ["O", 0.2393, 0.347, 0.9408], ["O", 0.4599, 0.3598, 0.0348], ["O", 0.4866, 0.1081, 0.9476], ["O", 0.4365, 0.8827, 0.1757], ["O", 0.4286, 0.8614, 0.9248], ["O", 0.7042, 0.2872, 0.0504], ["Tm", 0.5454, 0.7644, 0.0683], ["O", 0.4142, 0.1313, 0.1974], ["Tm", 0.58, 0.2336, 0.2029], ["Tm", 0.0623, 0.4576, 0.2174], ["O", 0.5173, 0.5853, 0.4583], ["Tm", 0.246, 0.2048, 0.2625], ["O", 0.7733, 0.1655, 0.7576], ["Tm", 0.4844, 0.5053, 0.6291], ["O", 0.9144, 0.319, 0.5492], ["O", 0.0527, 0.5377, 0.4042], ["O", 0.7702, 0.5558, 0.9809], ["Tm", 0.6589, 0.1683, 0.9107], ["O", 0.0159, 0.305, 0.8139], ["O", 0.3233, 0.6247, 0.6449], ["Tm", 0.7651, 0.9243, 0.2796], ["O", 0.7529, 0.0497, 0.0081], ["O", 0.5637, 0.6909, 0.6759], ["O", 0.892, 0.0696, 0.2428], ["O", 0.2847, 0.5955, 0.9146], ["Tm", 0.8604, 0.9374, 0.8963], ["O", 0.3553, 0.3813, 0.7227], ["O", 0.4233, 0.6271, 0.1686], ["Tm", 0.6115, 0.4531, 0.9854], ["O", 0.1625, 0.7645, 0.8059], ["O", 0.6356, 0.0636, 0.2834], ["Tm", 0.9536, 0.1752, 0.6807], ["O", 0.9874, 0.3255, 0.0642], ["O", 0.352, 0.8832, 0.6738], ["O", 0.9369, 0.8259, 0.2198], ["Tm", 0.9176, 0.8915, 0.5837], ["O", 0.5477, 0.8514, 0.4465], ["O", 0.9156, 0.5747, 0.1957], ["Tm", 0.6482, 0.2759, 0.661], ["O", 0.9895, 0.9965, 0.7535]]}, "structure_after_r2scan": {"lattice_angstrom": [[11.362, -0.027, 0.335], [-0.027, 11.03, -0.234], [0.335, -0.234, 11.423]], "sites_fractional": [["Tm", 0.3142, 0.4855, 0.0628], ["O", 0.3317, 0.1299, 0.4164], ["O", 0.5349, 0.321, 0.5132], ["Tm", 0.1217, 0.3739, 0.5052], ["Tm", 0.1736, 0.0232, 0.4744], ["Tm", 0.4038, 0.2676, 0.868], ["Tm", 0.1021, 0.1984, 0.9646], ["Tm", 0.3918, 0.4962, 0.3291], ["O", 0.5934, 0.3467, 0.8304], ["O", 0.8324, 0.81, 0.752], ["O", 0.1058, 0.0634, 0.3198], ["Tm", 0.393, 0.7797, 0.5072], ["O", 0.1728, 0.6059, 0.1478], ["Tm", 0.9816, 0.6786, 0.7793], ["O", 0.9647, 0.0593, 0.527], ["Tm", 0.6988, 0.6733, 0.8198], ["Tm", 0.3667, 0.242, 0.5673], ["O", 0.0756, 0.3006, 0.3379], ["Tm", 0.9218, 0.6812, 0.3577], ["Tm", 0.8404, 0.1894, 0.1289], ["O", 0.122, 0.8617, 0.5766], ["O", 0.799, 0.2927, 0.3127], ["Tm", 0.6702, 0.4138, 0.392], ["O", 0.261, 0.396, 0.2219], ["Tm", 0.3385, 1.0, 0.0485], ["Tm", 0.9349, 0.1845, 0.3901], ["O", 0.9589, 0.7833, 0.9649], ["O", 0.6782, 0.7758, 0.1973], ["Tm", 0.8291, 0.7071, 0.0953], ["Tm", 0.4496, 0.9972, 0.7873], ["Tm", 0.9034, 0.4303, 0.9375], ["O", 0.7095, 0.8046, 0.9606], ["Tm", 0.153, 0.656, 0.5406], ["O", 0.8065, 0.8362, 0.4545], ["Tm", 0.1322, 0.7057, 0.9964], ["Tm", 0.4563, 0.999, 0.3223], ["O", 0.6867, 0.4577, 0.6004], ["Tm", 0.1753, 0.934, 0.749], ["O", 0.7804, 0.5789, 0.4284], ["O", 0.4883, 0.1611, 0.6973], ["Tm", 0.0409, 0.9734, 0.167], ["O", 0.5304, 0.621, 0.9146], ["O", 0.2854, 0.6557, 0.3939], ["O", 0.5449, 0.387, 0.2626], ["O", 0.3018, 0.8892, 0.389], ["Tm", 0.8735, 0.5037, 0.5821], ["Tm", 0.2885, 0.7541, 0.2324], ["O", 0.9594, 0.6905, 0.5767], ["O", 0.1954, 0.8598, 0.102], ["O", 0.279, 0.0698, 0.8556], ["O", 0.974, 0.0625, 0.0206], ["O", 0.8473, 0.5443, 0.7675], ["Tm", 0.6567, 0.7173, 0.5014], ["O", 0.0401, 0.552, 0.9106], ["O", 0.3108, 0.4068, 0.4832], ["Tm", 0.1821, 0.4503, 0.8032], ["Tm", 0.386, 0.7066, 0.8051], ["O", 0.1875, 0.1161, 0.1017], ["O", 0.1646, 0.2006, 0.593], ["O", 0.0882, 0.5116, 0.6519], ["O", 0.2368, 0.3397, 0.9427], ["O", 0.4545, 0.3509, 0.0355], ["O", 0.4982, 0.1114, 0.9438], ["O", 0.4255, 0.881, 0.1694], ["O", 0.4281, 0.8593, 0.9195], ["O", 0.714, 0.3044, 0.0364], ["Tm", 0.5445, 0.7662, 0.0652], ["O", 0.4, 0.123, 0.1869], ["Tm", 0.5528, 0.2242, 0.1601], ["Tm", 0.0607, 0.456, 0.2235], ["O", 0.5203, 0.5896, 0.4463], ["Tm", 0.2376, 0.2041, 0.2597], ["O", 0.7758, 0.1675, 0.7363], ["Tm", 0.4716, 0.5038, 0.6072], ["O", 0.9313, 0.3175, 0.5529], ["O", 0.0533, 0.5427, 0.4074], ["O", 0.7614, 0.5604, 0.9844], ["Tm", 0.6728, 0.1743, 0.8997], ["O", 0.0209, 0.3051, 0.8257], ["O", 0.3269, 0.6366, 0.6333], ["Tm", 0.7458, 0.9257, 0.2973], ["O", 0.7482, 0.0631, 0.0112], ["O", 0.565, 0.6921, 0.6764], ["O", 0.8797, 0.0611, 0.2541], ["O", 0.2771, 0.5888, 0.9096], ["Tm", 0.8624, 0.9366, 0.9102], ["O", 0.3565, 0.3814, 0.7222], ["O", 0.4226, 0.6196, 0.1614], ["Tm", 0.6016, 0.4589, 0.9894], ["O", 0.161, 0.7635, 0.8116], ["O", 0.6239, 0.0772, 0.2634], ["Tm", 0.966, 0.1814, 0.684], ["O", 0.984, 0.323, 0.0762], ["O", 0.3549, 0.8875, 0.672], ["O", 0.9219, 0.8241, 0.2271], ["Tm", 0.9221, 0.8856, 0.5979], ["O", 0.5526, 0.8631, 0.4352], ["O", 0.9163, 0.5745, 0.1965], ["Tm", 0.6461, 0.2795, 0.6568], ["O", 0.9954, 0.003, 0.7648]]}, "run_times": ["r²SCAN and HSE06 on the channel's crystal in our DFT code (4 atoms): 11 s on 16 vCPUs (Intel Xeon).", "melt, quench and vibrations of the glass with PET-MAD, 6 runs (100 atoms): 1,040 to 2,305 s each on 4 vCPUs (AMD EPYC, Intel Xeon).", "r²SCAN relaxation of the glass in our DFT code, 6 runs (100 atoms): 101 to 878 s each on 16 vCPUs (AMD EPYC, Intel Xeon).", "levels of the glass in our DFT code, once with HSE06 and twice with dielectric-dependent PBE0, 6 runs (100 atoms): 205 to 472 s each on 16 vCPUs (AMD EPYC, Intel Xeon).", "melt and quench of the insulator on the channel with PET-MAD, 10 runs (282 atoms): 677 to 1,463 s each on 16 vCPUs (AMD EPYC, Intel Xeon).", "r²SCAN relaxation of the stack in our DFT code, 10 runs (372 atoms): 335 to 984 s each on 16 vCPUs (AMD EPYC, Intel Xeon)."]}